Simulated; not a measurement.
{"film": "organosilicate glass (SiCOH) with two methyl groups to three Si", "guest": "Bi", "method": "Plane-wave PAW DFT in our DFT code, at Γ, in fixed periodic cells with one added atom of the guest. Many starts were proposed by a learned potential, and r²SCAN found every structure here, with a cutoff of 330 eV, coarse grids and a held total spin. Energies are single points at those structures, with a free spin and the program's search for lower electronic states, in r²SCAN, r²SCAN+rVV10 and PBEsol at 570 eV, and in HSE06 and DD-PBE0 at 510 eV. (The cutoffs are smooth, and the program's warnings quote their upper ends, 10% higher.) Another method may prefer another site, spin or path than r²SCAN's. DD-PBE0 is PBE0 with 1/ε∞ of exact exchange, here 0.48. A full shell with a wide gap was tested for a magnetic state only in r²SCAN. There is no spin–orbit coupling, and no thermal or zero-point term. A cell's highest filled and lowest empty Kohn–Sham levels are given where they lie at the guest, shifted for its images, which can put them outside the gap.", "cells": "The film is modelled by 5 periodic cells, with no surface, which were chosen from 12 for a low energy and a wide gap. Each was built from chosen groups, with no dangling bond, by Wooten, Winer and Weaire's bond switching on our own rough springs, at a chosen 1.45 g/cm³, so its chemistry is assumed, and a deposited film has more defects. The learned potential PET-MAD-S 1.6 then relaxed each, with or without a brief anneal, and kept whichever of 50 or more local disturbances lowered it, and r²SCAN+rVV10 relaxed it to zero stress. This record uses 4 of them.", "check_against_measurements": "We found no measured energy of solution or charge level to check these against. Ten ions' bonds in silica, two silicate glasses and As₂Se₃ were a mean of 3.7% from those in X-ray absorption, and mostly too long, which missed our mark of 3%. The measured ions have compensating charges nearby, which these lack, and six are in a glass of another composition.", "known_errors": "Cells scatter by a median 0.14 eV, and in 10 trials another seed's first search moved the stablest energy by a mean of 0.15 eV (each about 6% of a typical one), and at worst by 0.65 eV. In cells four times as large, 9 energies at charge +1 moved by a mean of 0.02 eV (about 1%), 16 at +2 by 0.10 eV (2%), and 10 at higher charges by 0.25 eV (5%), and at worst by 0.53 eV. About a tenth of charged sites have a potential that is centred away from the guest, and can be further off. VASP's r²SCAN, at the same structures, differed from 21 energies of solution by a mean of 0.04 eV (1.5%). A search twice as hard found a site over 0.1 eV lower for 16 of 81 charges, and ended that much higher for 3. Real films have rarer and deeper sites, and other defects, than a few small cells do, and their density may differ.", "film_alone": {"atoms_in_a_cell": {"Si": 27, "C": 18, "O": 45, "H": 54}, "density_g_per_cm3": 1.6, "r²SCAN_permittivity_at_Γ_as_a_median_of_three_cells": {"static": 3.08, "optical": 2.09}, "gap_at_Γ_eV": {"r²SCAN": 6.3, "r²SCAN+rVV10": 6.16, "PBEsol": 5.66, "HSE06": 7.13, "DD-PBE0": 9.95}}, "definitions": "An energy of solution is that of moving one atom from its own crystal (rhombohedral Bi, relaxed in each semilocal method on a dense mesh), or from the vacuum, to the lowest site found in a cell. Any electrons go to or from the middle of that method's gap. A real contact sets another Fermi level, and each eV higher adds the charge × 1 eV, so a negative energy needn't mean that the metal dissolves. A charge is the whole cell's, and needn't be the guest's oxidation state. Its images are corrected by Kumagai and Oba's scheme. Charges from −1 to +2 were tried. A learned potential relaxed over 100 starts in a cell, in its voids and its bonds, and at each charge r²SCAN relaxed the lowest few and some others. The guest replaces no atom, so a slow reaction with the film could end lower. A charge has values only if r²SCAN leaves no loose electron, hole or spin in the film in at least half of the cells, though the film's own bonds may take up or give a pair of electrons. A level under 0 or over the gap lies in a band. Two of the film's atoms count as bonded up to 0.33 Å over their covalent radii's sum, unless both are Si, Ge, B or P and they share two or more N, O or C neighbours. A bond is listed as broken or made only if their distance also changes by over 0.5 Å, and a metal's contacts with metals, Si or Ge aren't listed.", "stablest_charge_at_mid-gap": {"r²SCAN": "0", "r²SCAN+rVV10": "0", "PBEsol": "0", "HSE06": "0", "DD-PBE0": "0"}, "its_mean_energy_of_solution_eV": {"from_its_crystal": {"r²SCAN": 2.29, "r²SCAN+rVV10": 2.22, "PBEsol": 2.72}, "from_the_free_atom": {"r²SCAN": 0.01, "r²SCAN+rVV10": -0.32, "PBEsol": -0.19, "HSE06": 0.2, "DD-PBE0": 0.3}}, "references'_moments_μB": {"the_free_atom": 3.0}, "mean_charge_levels_over_the_valence_edge_eV": {"r²SCAN": {"+2/+1": 0.79, "+1/0": 2.64, "0/−1": 4.89}, "r²SCAN+rVV10": {"+2/+1": 0.81, "+1/0": 2.71, "0/−1": 4.85}, "PBEsol": {"+2/+1": 0.58, "+1/0": 2.76, "0/−1": 4.16}, "HSE06": {"+2/+1": 1.46, "+1/0": 3.31, "0/−1": 5.55}, "DD-PBE0": {"+2/+1": 3.1, "+1/0": 4.91, "0/−1": 7.45}}, "methods_agree_on": {"the_stablest_charge": true, "the_sign_from_its_crystal": true, "the_sign_from_the_free_atom": false}, "by_charge": {"−1": {"mean_from_its_crystal_eV": {"r²SCAN": 4.03, "r²SCAN+rVV10": 3.99, "PBEsol": 4.05}, "mean_from_the_free_atom_eV": {"r²SCAN": 1.75, "r²SCAN+rVV10": 1.44, "PBEsol": 1.14, "HSE06": 2.19, "DD-PBE0": 2.78}, "r²SCAN_lowest_sites": {"cell 1": {"from_its_crystal_eV": 3.97, "charge_correction_in_that_eV": 0.56, "film's_bonds_changed": {"broken": {"Si–C": 1}}, "neighbours_Å": "C 2.32, Si 2.59", "guest's_Bader_charge_e": -0.15, "cell's_moment_μB": 0, "highest_filled_level": {"over_the_film's_valence_edge_eV": 5.57, "share_on_the_guest": 0.6}, "atoms_within_3.6_Å_of_the_guest_xyz": "C -2.11 -0.94 -0.15; Si -0.87 2.10 -1.24; H -2.09 -1.88 0.40; H -2.85 -0.28 0.30; H -2.39 -1.14 -1.19; H -0.55 -1.23 -2.80; H 2.58 1.97 0.50; H -0.62 -3.06 -1.38; H 3.46 0.64 -0.24; O 0.36 3.05 -1.80"}, "cell 2": {"from_its_crystal_eV": 4.11, "charge_correction_in_that_eV": 0.54, "film's_bonds_changed": {"broken": {"Si–C": 1}}, "neighbours_Å": "C 2.31, Si 2.60", "guest's_Bader_charge_e": -0.16, "cell's_moment_μB": 0, "highest_filled_level": {"over_the_film's_valence_edge_eV": 5.66, "share_on_the_guest": 0.58}, "atoms_within_3.6_Å_of_the_guest_xyz": "C 0.11 0.28 2.29; Si 0.58 -2.52 0.24; H -0.10 1.33 2.48; H -0.64 -0.34 2.77; H 1.10 0.04 2.67; H 0.32 2.47 -1.63; H 2.79 0.57 1.25; H -3.21 0.37 -0.53"}, "cell 3": {"from_its_crystal_eV": 4.18, "charge_correction_in_that_eV": 0.55, "film's_bonds_changed": {"broken": {"Si–C": 1}}, "neighbours_Å": "C 2.32, Si 2.56", "guest's_Bader_charge_e": -0.14, "cell's_moment_μB": 0, "highest_filled_level": {"over_the_film's_valence_edge_eV": 5.62, "share_on_the_guest": 0.58}, "atoms_within_3.6_Å_of_the_guest_xyz": "C -1.09 1.03 -1.77; Si -0.10 -2.10 -1.46; H -0.70 2.04 -1.87; H -0.89 0.48 -2.68; H -2.16 1.06 -1.59; H 1.29 1.74 2.11; H 2.82 1.16 -0.62; H 1.19 -1.48 2.59; H 1.53 0.92 -2.76; H -2.12 2.41 0.98; O -1.64 -2.59 -1.78"}, "cell 4": {"from_its_crystal_eV": 3.86, "charge_correction_in_that_eV": 0.56, "film's_bonds_changed": {"broken": {"Si–C": 1}}, "neighbours_Å": "C 2.31, Si 2.59", "guest's_Bader_charge_e": -0.15, "cell's_moment_μB": 0, "highest_filled_level": {"over_the_film's_valence_edge_eV": 5.51, "share_on_the_guest": 0.6}, "atoms_within_3.6_Å_of_the_guest_xyz": "C -1.72 1.40 0.65; Si -0.49 0.57 -2.48; H -1.81 1.31 1.73; H -2.65 1.09 0.19; H -1.50 2.44 0.39; H 2.59 0.18 1.81; H 1.81 -1.46 -2.40; H -1.46 -2.89 -0.82; H 0.17 2.50 2.28; H 2.80 -1.68 -0.96; O -2.05 1.12 -2.73"}}}, "0": {"mean_from_its_crystal_eV": {"r²SCAN": 2.29, "r²SCAN+rVV10": 2.22, "PBEsol": 2.72}, "mean_from_the_free_atom_eV": {"r²SCAN": 0.01, "r²SCAN+rVV10": -0.32, "PBEsol": -0.19, "HSE06": 0.2, "DD-PBE0": 0.3}, "r²SCAN_lowest_sites": {"cell 1": {"from_its_crystal_eV": 2.29, "film's_bonds_changed": {"broken": {"Si–C": 1}}, "neighbours_Å": "C 2.28, Si 2.66", "guest's_Bader_charge_e": 0.33, "cell's_moment_μB": 1.0, "guest's_Hirshfeld_moment_μB": 0.82, "highest_filled_level": {"over_the_film's_valence_edge_eV": 2.43, "share_on_the_guest": 0.69}, "lowest_empty_level": {"over_the_film's_valence_edge_eV": 4.18, "share_on_the_guest": 0.64}, "atoms_within_3.6_Å_of_the_guest_xyz": "C -0.69 -1.07 -1.89; Si 0.88 1.96 -1.56; H -1.48 -0.47 -2.34; H 0.15 -1.14 -2.58; H -1.06 -2.06 -1.62; H -3.21 -0.39 -0.01; H 3.30 -0.63 -0.31; O -0.08 2.17 -2.85; O 2.38 1.67 -2.10"}, "cell 2": {"from_its_crystal_eV": 2.37, "film's_bonds_changed": {"broken": {"C–H": 1}}, "neighbours_Å": "H 1.80, C 2.31", "guest's_Bader_charge_e": 0.73, "cell's_moment_μB": 1.0, "guest's_Hirshfeld_moment_μB": 0.8, "highest_filled_level": {"over_the_film's_valence_edge_eV": 3.1, "share_on_the_guest": 0.66}, "lowest_empty_level": {"over_the_film's_valence_edge_eV": 4.87, "share_on_the_guest": 0.61}, "atoms_within_3.6_Å_of_the_guest_xyz": "H -1.62 -0.60 0.51; C -0.06 -1.23 -1.95; H 0.97 -1.52 -2.11; H -0.65 -2.12 -1.75; O -2.01 2.62 0.72; Si -0.74 -0.25 -3.33; O -0.20 1.28 -3.27; H -1.24 -3.01 1.44; O 2.35 -2.65 0.59"}, "cell 3": {"from_its_crystal_eV": 2.29, "film's_bonds_changed": "none", "neighbours_Å": "none (the nearest is H at 3.09)", "guest's_Bader_charge_e": 0.11, "cell's_moment_μB": 3.0, "guest's_Hirshfeld_moment_μB": 2.49, "highest_filled_level": {"over_the_film's_valence_edge_eV": 2.32, "share_on_the_guest": 0.7}, "lowest_empty_level": {"over_the_film's_valence_edge_eV": 4.67, "share_on_the_guest": 0.66}, "atoms_within_3.6_Å_of_the_guest_xyz": "H -3.05 -0.47 0.15; H 2.00 -2.39 0.54; H 0.59 2.83 1.72; H 2.10 2.49 0.87; H 0.33 -1.87 2.83; H 0.87 -2.57 -2.07; H -1.06 -3.26 -0.33; H 3.32 0.52 -0.89; O 0.14 3.21 -1.35; H -2.87 -1.01 1.82"}, "cell 4": {"from_its_crystal_eV": 2.19, "film's_bonds_changed": "none", "neighbours_Å": "none (the nearest is H at 3.24)", "guest's_Bader_charge_e": 0.08, "cell's_moment_μB": 3.0, "guest's_Hirshfeld_moment_μB": 2.6, "highest_filled_level": {"over_the_film's_valence_edge_eV": 2.05, "share_on_the_guest": 0.74}, "lowest_empty_level": {"over_the_film's_valence_edge_eV": 4.43, "share_on_the_guest": 0.71}, "atoms_within_3.6_Å_of_the_guest_xyz": "H -3.06 0.75 -0.74; H 3.21 0.05 0.73; H 0.28 1.13 3.26; H 0.19 -1.10 -3.29; H -0.76 -3.25 1.11; H 2.97 0.12 -1.93; H -3.16 -0.68 1.54"}}}, "+1": {"mean_from_its_crystal_eV": {"r²SCAN": 2.79, "r²SCAN+rVV10": 2.59, "PBEsol": 2.79}, "mean_from_the_free_atom_eV": {"r²SCAN": 0.51, "r²SCAN+rVV10": 0.05, "PBEsol": -0.11, "HSE06": 0.45, "DD-PBE0": 0.37}, "r²SCAN_lowest_sites": {"cell 1": {"from_its_crystal_eV": 2.79, "charge_correction_in_that_eV": 0.46, "film's_bonds_changed": {"broken": {"C–H": 1}}, "neighbours_Å": "H 1.80, C 2.25, O 2.52, O 2.58", "guest's_Bader_charge_e": 1.39, "cell's_moment_μB": 0, "highest_filled_level": {"over_the_film's_valence_edge_eV": -0.35, "share_on_the_guest": 0.3}, "lowest_empty_level": {"over_the_film's_valence_edge_eV": 3.95, "share_on_the_guest": 0.47}, "atoms_within_3.6_Å_of_the_guest_xyz": "H -1.50 0.70 0.69; C 1.21 1.61 1.00; O -0.67 1.50 -1.92; O -0.53 -1.64 1.91; H 1.18 1.34 2.06; H 2.24 1.49 0.66; O 1.75 -2.20 0.93; O -2.07 -0.67 -2.01; Si -2.12 0.88 -2.41; H 3.33 -0.07 -0.59; Si 0.49 -2.93 1.64; Si 0.70 3.37 0.80"}, "cell 2": {"from_its_crystal_eV": 2.85, "charge_correction_in_that_eV": 0.48, "film's_bonds_changed": {"broken": {"C–H": 1}}, "neighbours_Å": "H 1.80, C 2.25, O 2.39", "guest's_Bader_charge_e": 1.35, "cell's_moment_μB": 0, "highest_filled_level": {"over_the_film's_valence_edge_eV": -0.68, "share_on_the_guest": 0.31}, "lowest_empty_level": {"over_the_film's_valence_edge_eV": 2.99, "share_on_the_guest": 0.56}, "atoms_within_3.6_Å_of_the_guest_xyz": "H -0.89 1.24 -0.95; C 1.10 1.56 1.19; O -1.79 0.21 1.57; H 1.05 1.19 2.22; H 2.15 1.42 0.89; O -0.52 -1.81 2.40; Si -3.17 0.88 0.90; H 2.77 -1.12 1.66; Si -1.73 -0.86 2.88; O -3.50 -0.08 -0.34; Si 0.66 3.34 1.05"}, "cell 3": {"from_its_crystal_eV": 2.82, "charge_correction_in_that_eV": 0.49, "film's_bonds_changed": {"broken": {"C–H": 1}}, "neighbours_Å": "H 1.78, C 2.25, O 2.49, O 2.73", "guest's_Bader_charge_e": 1.33, "cell's_moment_μB": 0, "highest_filled_level": {"over_the_film's_valence_edge_eV": -0.72, "share_on_the_guest": 0.3}, "lowest_empty_level": {"over_the_film's_valence_edge_eV": 3.22, "share_on_the_guest": 0.51}, "atoms_within_3.6_Å_of_the_guest_xyz": "H 0.02 0.94 1.51; C -0.60 1.78 -1.25; O 2.45 0.44 0.00; O -2.65 0.63 0.17; H -0.52 1.46 -2.29; H 0.04 2.64 -1.06; Si -2.31 2.05 -0.65; H -1.03 -2.93 -0.88; O 0.46 -2.64 2.08; O 2.50 -1.32 -1.94; O 1.92 -3.00 -0.05; Si 3.33 -0.10 -1.30"}, "cell 4": {"from_its_crystal_eV": 2.72, "charge_correction_in_that_eV": 0.46, "film's_bonds_changed": {"broken": {"C–H": 1}}, "neighbours_Å": "H 1.79, C 2.30, O 2.61, O 2.62", "guest's_Bader_charge_e": 1.38, "cell's_moment_μB": 0, "highest_filled_level": {"over_the_film's_valence_edge_eV": -0.75, "share_on_the_guest": 0.27}, "lowest_empty_level": {"over_the_film's_valence_edge_eV": 3.35, "share_on_the_guest": 0.51}, "atoms_within_3.6_Å_of_the_guest_xyz": "H -0.32 0.02 1.77; C -2.19 0.59 -0.40; O -0.33 -2.57 0.31; O -0.44 2.58 -0.08; H -2.35 0.47 -1.47; H -2.87 -0.06 0.15; O 2.39 1.51 1.28; Si -2.07 2.33 0.20; O -0.66 -2.14 -2.20; O 0.87 -0.31 -3.25; Si -1.20 -3.08 -1.02; H 3.38 -1.12 -0.07"}}}, "+2": {"mean_from_its_crystal_eV": {"r²SCAN": 5.15, "r²SCAN+rVV10": 4.86, "PBEsol": 5.03}, "mean_from_the_free_atom_eV": {"r²SCAN": 2.87, "r²SCAN+rVV10": 2.32, "PBEsol": 2.13, "HSE06": 2.56, "DD-PBE0": 2.24}, "r²SCAN_lowest_sites": {"cell 1": {"from_its_crystal_eV": 5.03, "charge_correction_in_that_eV": 1.96, "film's_bonds_changed": "none", "neighbours_Å": "O 2.42, O 2.51, O 2.56, O 2.57, O 2.58", "guest's_Bader_charge_e": 1.49, "cell's_moment_μB": 1.0, "guest's_Hirshfeld_moment_μB": 0.74, "highest_filled_level": {"over_the_film's_valence_edge_eV": -0.7, "share_on_the_guest": 0.6}, "lowest_empty_level": {"over_the_film's_valence_edge_eV": 1.04, "share_on_the_guest": 0.6}, "atoms_within_3.6_Å_of_the_guest_xyz": "O -1.51 -1.71 -0.81; O 0.15 2.50 0.12; O -2.11 1.43 0.23; O 0.91 -1.97 -1.38; O 2.50 -0.20 -0.62; H 1.74 -0.02 2.41; H -0.21 1.00 2.84; Si -0.57 -2.29 -2.08; H 0.79 1.43 -2.77; H -0.98 1.62 -2.63; Si -1.43 2.95 0.36; Si 2.46 -1.48 -1.70; O 2.68 2.21 0.33; O -3.39 -0.76 0.68"}, "cell 2": {"from_its_crystal_eV": 5.27, "charge_correction_in_that_eV": 1.9, "film's_bonds_changed": "none", "neighbours_Å": "O 2.30, O 2.37, O 2.51", "guest's_Bader_charge_e": 1.47, "cell's_moment_μB": 1.0, "guest's_Hirshfeld_moment_μB": 0.74, "highest_filled_level": {"over_the_film's_valence_edge_eV": -0.87, "share_on_the_guest": 0.61}, "lowest_empty_level": {"over_the_film's_valence_edge_eV": 0.9, "share_on_the_guest": 0.6}, "atoms_within_3.6_Å_of_the_guest_xyz": "O 1.96 -0.32 -1.16; O -1.48 -1.06 -1.52; O 1.55 0.86 1.78; H -1.39 2.00 1.37; O -2.00 -1.85 0.81; H -1.58 0.50 2.36; C -1.15 1.51 2.32; H 0.48 -3.02 -0.27; Si 2.64 -1.75 -0.51; O 2.88 -1.28 1.04; Si -2.73 -1.80 -0.66; H 0.78 -2.45 2.21; Si 0.60 1.72 2.87; H 1.77 2.74 -1.10; H -1.31 1.84 -2.61; Si -1.40 -0.57 -3.13; O 0.18 -0.77 -3.41; H 0.78 2.33 -2.52; Si 3.09 0.19 1.71; C 1.49 -3.17 -0.65"}, "cell 3": {"from_its_crystal_eV": 5.2, "charge_correction_in_that_eV": 1.98, "film's_bonds_changed": "none", "neighbours_Å": "O 2.40, O 2.43, O 2.46, O 2.63", "guest's_Bader_charge_e": 1.48, "cell's_moment_μB": 1.0, "guest's_Hirshfeld_moment_μB": 0.77, "highest_filled_level": {"over_the_film's_valence_edge_eV": -0.83, "share_on_the_guest": 0.66}, "lowest_empty_level": {"over_the_film's_valence_edge_eV": 0.95, "share_on_the_guest": 0.66}, "atoms_within_3.6_Å_of_the_guest_xyz": "O 2.02 1.05 -0.75; O -1.99 1.37 0.31; O -0.10 2.22 -1.05; O -0.16 -2.14 1.52; O -1.81 -0.32 2.17; H 2.42 -1.91 0.31; H 0.05 0.37 -3.11; Si -0.67 -1.30 2.83; Si -1.72 2.56 -0.84; Si 1.51 2.52 -1.40; Si -2.46 1.16 1.92; Si 3.21 -0.07 -1.14; O 0.55 -0.37 3.35; C 3.30 -1.27 0.24; O -2.77 -0.50 -2.22"}, "cell 4": {"from_its_crystal_eV": 5.11, "charge_correction_in_that_eV": 1.93, "film's_bonds_changed": "none", "neighbours_Å": "O 2.39, O 2.45, O 2.54, O 2.66", "guest's_Bader_charge_e": 1.51, "cell's_moment_μB": 1.0, "guest's_Hirshfeld_moment_μB": 0.79, "highest_filled_level": {"over_the_film's_valence_edge_eV": -1.01, "share_on_the_guest": 0.66}, "lowest_empty_level": {"over_the_film's_valence_edge_eV": 0.81, "share_on_the_guest": 0.67}, "atoms_within_3.6_Å_of_the_guest_xyz": "O 0.17 0.18 -2.38; O -1.41 -1.43 -1.39; O -1.16 -2.04 0.97; O 1.58 1.77 1.21; Si -0.83 -1.09 -2.92; Si -2.10 -2.49 -0.33; H 3.20 -0.74 -0.06; H -3.35 0.49 0.65; O -1.63 3.07 0.05; O 1.25 -3.06 1.15"}}}}, "run_times": ["the guest's starting places, by geometry alone, 4 runs: 16 s each on 4 vCPUs (Intel Xeon).", "relaxations with a learned potential, and not DFT, 32 runs (145 atoms): 4 to 41 s each on one shared H100.", "relaxations at each charge, in r²SCAN at the searches' cutoff, in our DFT code, 4 runs (145 atoms): 2,079 to 4,152 s each on 8 vCPUs (AMD EPYC, Intel Xeon).", "single points in r²SCAN, then r²SCAN+rVV10, then PBEsol, with the search for lower states, in our DFT code, 20 runs (144 to 145 atoms): 49 to 1,041 s each on 8 vCPUs (AMD EPYC, Intel Xeon).", "single points in HSE06, then DD-PBE0, with the search for lower states, in our DFT code, 4 runs (144 atoms): 18 to 22 s each on one H200.", "single points in HSE06, then DD-PBE0, with the search for lower states, in our DFT code, 16 runs (145 atoms): 27 to 54 s each on one H100.", "relaxations of the film with the guest taken out, in r²SCAN at the searches' cutoff, in our DFT code, 4 runs (144 atoms): 511 to 1,931 s each on 4 vCPUs (AMD EPYC, Intel Xeon).", "the free atom in r²SCAN, in our DFT code (1 atoms): 50 s on 8 vCPUs (AMD EPYC).", "the free atom in r²SCAN+rVV10, in our DFT code (1 atoms): 84 s on 8 vCPUs (AMD EPYC).", "the free atom in PBEsol, in our DFT code (1 atoms): 26 s on 8 vCPUs (AMD EPYC).", "the free atom in HSE06, in our DFT code (1 atoms): 40 s on 8 vCPUs (AMD EPYC).", "the free atom in DD-PBE0, in our DFT code (1 atoms): 25 s on 8 vCPUs (AMD EPYC).", "the guest's own crystal, relaxed in r²SCAN, in our DFT code (2 atoms): 26 s on 8 vCPUs (AMD EPYC).", "the guest's own crystal, relaxed in r²SCAN+rVV10, in our DFT code (2 atoms): 35 s on 8 vCPUs (AMD EPYC).", "the guest's own crystal, relaxed in PBEsol, in our DFT code (2 atoms): 16 s on 8 vCPUs (AMD EPYC)."]}